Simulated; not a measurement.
{"material": "Sn(100) on Ta₂B(101) (CuAl₂ structure)", "family": "metal films on borides", "design": {"metal": "Sn(100)", "substrate": "Ta2B(101)"}, "interface": "Sn(100) on Ta₂B(101) (CuAl₂ structure)", "metal_structure": "β-tin", "model": "A clean film on a clean face, at 0 K. It is strained to a common cell with at least six of its atoms to a layer, and never to a smaller one or a multiple of that, even where the two lattices match, so it usually meets the face at many different sites. The work of adhesion is the work to part them, or twice the metal's surface energy if that is less. The contact angle follows from it by the Young–Dupré equation.", "method": "r²SCAN+rVV10 with PAW at 450 eV, in the DFT code. The learned potential PET-MAD searched for the face's reconstruction and the film's placing, and DFT relaxed the lowest that it found, with the ceramic's lower half held and the film's outer layers rigid. There is no dipole correction. Each material's crystal and surface energy, and an insulator's band edges, were calculated once beforehand, and aren't among this design's timed runs.", "check_against_measurements": {"summary": "The work of adhesion was compared with published wetting, mostly read at second hand (Samsonov 1973, Passerone 2006 and 2007, and others). Nearly all is of liquid drops, whose works were divided by 0.78, the median ratio of the liquids' measured tensions to the calculated surface energies. On 18 pairs, changes were 1.21 J/m² off, against 1.36 for predicting none. All 18 were calculated to wet fully, though 13 were measured at over 90°, perhaps on oxidised faces. Each value is then twice the metal's surface energy, whatever the substrate. With one disputed pair, Cu on TiB₂, the method is no better than predicting no change. The height is unchecked. Those pairs are all on TiB₂, ZrB₂ and HfB₂, so the other borides are unchecked, as are films of Sb, Bi and compounds.", "properties": {"work of adhesion": {"bar": "missed, with an error in a change of 1.21 J/m² where at most 0.45 was allowed, and 55% of signs right where 80% were needed", "least_change_taken_as_resolved": "1.3 J/m²"}}}, "known_limit": "The work to part is the strained film's, while the metal's surface energy is the unstrained one. The contact angle, the cap on the work of adhesion and any interface energy therefore mix the two, and may be biased where the strain changes the film's area by over 5%, as it does in this cell. The size of that bias wasn't calculated.", "caution": "Some of these results are doubtful; see the notes after them.", "work_of_adhesion_J_per_m2": 1.19, "work_to_part_J_per_m2": 3.02, "work_to_part_before_sides_relax_J_per_m2": 3.39, "work_to_part_by_PET_MAD_J_per_m2": 2.63, "given_back_as_sides_relax_J_per_m2": {"film": 0.26, "ceramic": 0.11}, "contact_angle_degrees": 0, "metal_surface_energy_J_per_m2": 0.59, "ceramic_surface_energy_mean_of_both_faces_J_per_m2": 3.65, "first_layer_above_highest_ceramic_atom_angstrom": 1.94, "first_layer_to_nearest_ceramic_atom": {"Sn–Ta": {"least_angstrom": 2.74, "mean_angstrom": 2.86, "film_atoms": 10, "film_atoms_near_the_least": 10, "near_means_within_angstrom": 0.35}, "Sn–B": {"least_angstrom": 2.46, "mean_angstrom": 3.12, "film_atoms": 10, "film_atoms_near_the_least": 3, "near_means_within_angstrom": 0.35}}, "in_the_top_angstrom_of_a_cell_of_the_bare_face": "2 Ta and 1 B", "area_angstrom2": 87.1, "film_principal_strains": [-0.0157, -0.0437], "angle_as_laid_between_film_shortest_in_plane_bond_and_face_shortest_repeat_degrees": 37.9, "k_mesh": [5, 2, 1], "crystals": ["Ta₂B is indexed in I4/mcm, with a = 5.775 Å, c = 4.853 Å, as DFT relaxed it. It started from the Crystallography Open Database's entry 1511330, which PET-MAD relaxed first."], "structure_relaxed_by_PET_MAD": {"cell_angstrom": [[3.511, 4.586, 0.0], [-11.979, 9.171, 0.0], [0.0, 0.0, 31.99]], "elements": ["Ta", "Ta", "Ta", "Ta", "B", "B", "B", "B", "Ta", "Ta", "Ta", "Ta", "Ta", "Ta", "Ta", "Ta", "B", "B", "B", "B", "Ta", "Ta", "Ta", "Ta", "Ta", "Ta", "Ta", "Ta", "B", "B", "B", "B", "Ta", "Ta", "Ta", "Ta", "Ta", "Ta", "Ta", "Ta", "B", "B", "B", "B", "Ta", "Ta", "Ta", "Ta", "Ta", "Ta", "Ta", "Ta", "B", "B", "B", "B", "Ta", "Ta", "Ta", "Ta", "Ta", "Ta", "Ta", "Ta", "B", "B", "B", "B", "Ta", "Ta", "Ta", "Ta", "Sn", "Sn", "Sn", "Sn", "Sn", "Sn", "Sn", "Sn", "Sn", "Sn", "Sn", "Sn", "Sn", "Sn", "Sn", "Sn", "Sn", "Sn", "Sn", "Sn", "Sn", "Sn", "Sn", "Sn", "Sn", "Sn", "Sn", "Sn", "Sn", "Sn", "Sn", "Sn", "Sn", "Sn", "Sn", "Sn", "Sn", "Sn", "Sn", "Sn"], "positions_angstrom": [[-3.251, 8.539, 5.5], [-8.001, 8.539, 5.5], [2.738, 3.954, 5.5], [-2.012, 3.954, 5.5], [-5.694, 8.023, 5.976], [-10.444, 8.023, 5.976], [0.295, 3.438, 5.976], [-4.455, 3.438, 5.976], [-4.429, 5.758, 6.018], [-5.669, 10.343, 6.018], [-10.419, 10.343, 6.018], [0.321, 5.758, 6.018], [-2.055, 6.34, 7.234], [-6.805, 6.34, 7.234], [-8.044, 10.926, 7.234], [-0.816, 1.755, 7.234], [-6.669, 8.757, 7.446], [-11.419, 8.757, 7.446], [-0.68, 4.171, 7.446], [-5.43, 4.171, 7.446], [-4.363, 8.269, 7.908], [-9.113, 8.269, 7.908], [1.626, 3.683, 7.908], [-3.124, 3.683, 7.908], [-4.492, 5.802, 9.08], [-5.731, 10.388, 9.08], [-10.481, 10.388, 9.08], [0.258, 5.802, 9.08], [-2.155, 5.293, 9.565], [-6.905, 5.293, 9.565], [-8.145, 9.879, 9.565], [-0.916, 0.708, 9.565], [-2.101, 7.669, 9.727], [-6.851, 7.669, 9.727], [-8.09, 12.255, 9.727], [-0.862, 3.084, 9.727], [-4.503, 8.215, 11.025], [-9.253, 8.218, 11.0], [1.481, 3.63, 11.01], [-3.269, 3.628, 11.026], [-3.177, 6.028, 11.115], [-4.41, 10.612, 11.101], [-9.16, 10.614, 11.086], [1.572, 6.027, 11.102], [-5.61, 5.558, 11.655], [-6.851, 10.155, 11.636], [0.369, 0.979, 11.632], [-0.866, 5.558, 11.651], [-2.271, 7.674, 12.825], [-7.016, 7.685, 12.793], [-8.265, 12.272, 12.781], [-1.035, 3.087, 12.798], [-4.704, 7.217, 13.36], [-5.931, 11.808, 13.312], [1.295, 2.605, 13.318], [0.053, 7.196, 13.362], [-3.341, 5.036, 13.468], [-4.592, 9.652, 13.455], [-9.332, 9.645, 13.405], [1.408, 5.027, 13.442], [-5.737, 5.612, 14.846], [-6.992, 10.246, 14.764], [0.292, 1.01, 14.814], [-0.943, 5.561, 14.864], [-5.717, 7.991, 14.719], [-6.94, 12.59, 14.66], [0.316, 3.347, 14.682], [-0.934, 7.934, 14.744], [-3.407, 7.474, 15.336], [-8.144, 7.592, 15.288], [-9.347, 11.96, 15.295], [-2.083, 2.728, 15.315], [-2.325, 8.523, 17.773], [-4.724, 9.756, 16.617], [-6.962, 12.283, 17.154], [-9.641, 14.122, 17.241], [-12.078, 15.803, 17.63], [-5.792, 7.122, 17.415], [-7.958, 9.401, 17.502], [-10.491, 10.909, 17.671], [-12.584, 12.932, 17.53], [-15.279, 14.187, 16.605], [-3.289, 5.736, 20.624], [-5.713, 7.522, 20.483], [-8.057, 9.42, 20.488], [-10.504, 11.252, 20.619], [-12.933, 13.068, 20.522], [-2.179, 8.528, 20.652], [-4.629, 10.334, 20.585], [-6.964, 12.216, 20.474], [-9.359, 14.002, 20.302], [-11.745, 15.809, 20.629], [-2.777, 8.943, 23.556], [-5.173, 10.777, 23.556], [-7.568, 12.612, 23.556], [-9.964, 14.446, 23.556], [-12.36, 16.28, 23.556], [-5.131, 7.109, 23.556], [-7.527, 8.943, 23.556], [-9.923, 10.777, 23.556], [-12.319, 12.612, 23.556], [-14.714, 14.446, 23.556], [-3.334, 5.733, 26.49], [-5.73, 7.568, 26.49], [-8.126, 9.402, 26.49], [-10.522, 11.236, 26.49], [-12.918, 13.07, 26.49], [-2.178, 8.485, 26.49], [-4.574, 10.319, 26.49], [-6.97, 12.153, 26.49], [-9.365, 13.987, 26.49], [-11.761, 15.822, 26.49]]}, "structure_relaxed_by_DFT": {"cell_angstrom": [[3.511, 4.586, 0.0], [-11.979, 9.171, 0.0], [0.0, 0.0, 31.99]], "elements": ["Ta", "Ta", "Ta", "Ta", "B", "B", "B", "B", "Ta", "Ta", "Ta", "Ta", "Ta", "Ta", "Ta", "Ta", "B", "B", "B", "B", "Ta", "Ta", "Ta", "Ta", "Ta", "Ta", "Ta", "Ta", "B", "B", "B", "B", "Ta", "Ta", "Ta", "Ta", "Ta", "Ta", "Ta", "Ta", "B", "B", "B", "B", "Ta", "Ta", "Ta", "Ta", "Ta", "Ta", "Ta", "Ta", "B", "B", "B", "B", "Ta", "Ta", "Ta", "Ta", "Ta", "Ta", "Ta", "Ta", "B", "B", "B", "B", "Ta", "Ta", "Ta", "Ta", "Sn", "Sn", "Sn", "Sn", "Sn", "Sn", "Sn", "Sn", "Sn", "Sn", "Sn", "Sn", "Sn", "Sn", "Sn", "Sn", "Sn", "Sn", "Sn", "Sn", "Sn", "Sn", "Sn", "Sn", "Sn", "Sn", "Sn", "Sn", "Sn", "Sn", "Sn", "Sn", "Sn", "Sn", "Sn", "Sn", "Sn", "Sn", "Sn", "Sn"], "positions_angstrom": [[-3.251, 8.539, 5.5], [-8.001, 8.539, 5.5], [2.738, 3.954, 5.5], [-2.012, 3.954, 5.5], [-5.694, 8.023, 5.976], [-10.444, 8.023, 5.976], [0.295, 3.438, 5.976], [-4.455, 3.438, 5.976], [-4.429, 5.758, 6.018], [-5.669, 10.343, 6.018], [-10.419, 10.343, 6.018], [0.321, 5.758, 6.018], [-2.055, 6.34, 7.234], [-6.805, 6.34, 7.234], [-8.044, 10.926, 7.234], [-0.816, 1.755, 7.234], [-6.669, 8.757, 7.446], [-11.419, 8.757, 7.446], [-0.68, 4.171, 7.446], [-5.43, 4.171, 7.446], [-4.363, 8.269, 7.908], [-9.113, 8.269, 7.908], [1.626, 3.683, 7.908], [-3.124, 3.683, 7.908], [-4.492, 5.802, 9.08], [-5.731, 10.388, 9.08], [-10.481, 10.388, 9.08], [0.258, 5.802, 9.08], [-2.155, 5.293, 9.565], [-6.905, 5.293, 9.565], [-8.145, 9.879, 9.565], [-0.916, 0.708, 9.565], [-2.101, 7.669, 9.727], [-6.851, 7.669, 9.727], [-8.09, 12.255, 9.727], [-0.862, 3.084, 9.727], [-4.502, 8.226, 11.0], [-9.253, 8.228, 10.981], [1.474, 3.64, 10.987], [-3.269, 3.637, 10.993], [-3.203, 6.049, 11.141], [-4.437, 10.636, 11.127], [-9.188, 10.64, 11.107], [1.543, 6.047, 11.126], [-5.627, 5.545, 11.632], [-6.867, 10.142, 11.615], [0.346, 0.964, 11.612], [-0.886, 5.549, 11.631], [-2.253, 7.669, 12.816], [-6.988, 7.676, 12.783], [-8.234, 12.268, 12.769], [-1.009, 3.078, 12.796], [-4.684, 7.196, 13.312], [-5.911, 11.781, 13.264], [1.303, 2.571, 13.261], [0.063, 7.163, 13.303], [-3.327, 4.989, 13.443], [-4.572, 9.617, 13.433], [-9.324, 9.618, 13.39], [1.421, 4.978, 13.436], [-5.734, 5.586, 14.781], [-7.001, 10.205, 14.687], [0.298, 0.993, 14.764], [-0.954, 5.548, 14.783], [-5.702, 7.959, 14.691], [-6.912, 12.564, 14.642], [0.319, 3.32, 14.676], [-0.937, 7.906, 14.715], [-3.373, 7.438, 15.306], [-8.125, 7.567, 15.253], [-9.345, 11.924, 15.242], [-2.086, 2.648, 15.264], [-2.324, 8.564, 17.725], [-4.745, 9.714, 16.503], [-6.956, 12.264, 17.084], [-9.629, 14.106, 17.221], [-12.127, 15.78, 17.546], [-5.843, 7.087, 17.36], [-7.933, 9.399, 17.427], [-10.493, 10.924, 17.608], [-12.621, 12.901, 17.499], [-15.291, 14.132, 16.495], [-3.306, 5.732, 20.474], [-5.722, 7.515, 20.384], [-8.08, 9.41, 20.392], [-10.511, 11.263, 20.522], [-12.965, 13.075, 20.44], [-2.188, 8.507, 20.597], [-4.642, 10.321, 20.488], [-6.953, 12.18, 20.178], [-9.356, 14.005, 20.257], [-11.766, 15.806, 20.503], [-2.785, 8.954, 23.46], [-5.181, 10.788, 23.46], [-7.576, 12.623, 23.46], [-9.972, 14.457, 23.46], [-12.368, 16.291, 23.46], [-5.139, 7.12, 23.46], [-7.535, 8.954, 23.46], [-9.931, 10.788, 23.46], [-12.326, 12.623, 23.46], [-14.722, 14.457, 23.46], [-3.342, 5.744, 26.394], [-5.738, 7.579, 26.394], [-8.134, 9.413, 26.394], [-10.53, 11.247, 26.394], [-12.925, 13.081, 26.394], [-2.186, 8.496, 26.394], [-4.582, 10.33, 26.394], [-6.977, 12.164, 26.394], [-9.373, 13.998, 26.394], [-11.769, 15.833, 26.394]]}, "work_of_adhesion_is_capped": "The calculated work to part is larger than the metal's own work of cohesion, so the work of adhesion is the latter. The work to part is the interface's, and a margin of under about 0.1 J/m² doesn't settle which would break first.", "notes_on_the_results": {"warnings": ["The first layer's atoms have moved sideways against one another by 0.6 Å in rms, so that layer has turned or rearranged under the rest of the film, and the results are for that structure. In PET-MAD this placing takes 2.63 J/m² to part, against a median of 2.62 for all 16.", "The first layer has been pulled out of shape. For 2 of its 10 Sn, the nearest atom of the film's other layers is 4.03 to 4.05 Å away, against 3.03 Å as it was laid. Parting the film just behind that layer wasn't calculated."]}, "run_times": ["search of a film's placings with PET-MAD (112 atoms): 124 s on 16 vCPUs (AMD EPYC).", "r²SCAN+rVV10 relaxation of a slab, 5 runs (40 to 112 atoms): 47 to 685 s each on 16 vCPUs (AMD EPYC, Intel Xeon)."]}